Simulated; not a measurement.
{"formula": "MnGaSn", "space_group": "I4/mmm", "property": "orbital make-up of the electronic states", "method": {"name": "r²SCAN, with Löwdin's projections of the states", "program": "our DFT code", "known_error": "In our tests on 61 crystals, our DFT code and VASP agreed within 0.05 eV on a centre and 1 point on a share nine times in ten, but another choice of orbitals often changes a share by 10 to 60% of itself, and typically moves a centre by 0.1 eV, or by 0.3 for an early metal's d and 0.7 for a metal's p."}, "notes": ["Our DFT code projects the states on free atoms' orbitals, made orthogonal by Löwdin's method, and our own script averages over energy, so counts and shares are approximate.", "A shell's centre is the mean energy of the middle 80% of its filled states, over all its element's atoms, and its marks are the means around their 10% and 90% points. Its count includes its share of the bonds, so a formally empty shell has one too.", "Energies are from the Fermi level, and states are counted down to −12 eV, or −17 for Ga 4s, Ga 4p, Sn 5s and Sn 5p. A shell may have gaps between its marks, so its centre is a mean and needn't be a level. Weight in a distant band can pull a mark far out, and the centre too.", "Densities of states are of both spins, and are converged to about 5%, except beside narrow peaks and in dips. Those at the Fermi level are averaged over about 0.1 eV, so beside a steep edge they take in its tail.", "The rest of the states lies in shells that aren't named, such as most elements' outer s, or in no orbital, as between the atoms. Most metals' empty p shells aren't projected on, so their neighbours' counts and shares take in part of that weight.", "These states are calculated without spin–orbit coupling, which would split Sn 5p.", "The remaining notes are on the crystal's structure and ground state.", "r²SCAN puts grey tin, the reference for Sn, about 0.1 eV per atom too far below white tin, the metal (against the real difference in Mehl et al., arXiv:2010.07168). So a metal's formation energy can be about 0.1 eV too high for each Sn atom, as our fit to measured intermetallics also finds, with a wide scatter. That changes its energy above the hull only where elemental Sn is a competing phase.", "r²SCAN can give a metal moments that are too large, or that the real one lacks, and can choose the wrong order.", "r²SCAN's large moments on Mn made several metals' volumes over 5% too large in our tests."], "caution": "The crystal's structure or ground state is in some doubt; see the notes after the results.", "structure": {"cell": {"a": 4.257, "c": 12.514}, "sites": [["Mn", "4c", 0, 0.5, 0], ["Ga", "4e", 0, 0, 0.1315], ["Sn", "4e", 0, 0, 0.3495]], "relaxed_in": "r²SCAN", "starting_structure": "a calculated one from the Alexandria database"}, "values": {"filled_shells": {"Mn 3d": {"electrons_per_atom": 5.7, "centre_eV": -2.85, "lower_mark_eV": -4.4, "upper_mark_eV": -0.8}, "Ga 4s": {"electrons_per_atom": 1.3, "centre_eV": -6.5, "lower_mark_eV": -9.8, "upper_mark_eV": -1.7}, "Ga 4p": {"electrons_per_atom": 2.3, "centre_eV": -3.71, "lower_mark_eV": -8.7, "upper_mark_eV": -0.8}, "Sn 5s": {"electrons_per_atom": 1.4, "centre_eV": -7.34, "lower_mark_eV": -10.1, "upper_mark_eV": -2.2}, "Sn 5p": {"electrons_per_atom": 2.6, "centre_eV": -3.36, "lower_mark_eV": -7.7, "upper_mark_eV": -0.7}}, "states_at_the_fermi_level_per_eV_per_atom": 0.45, "mean_states_per_eV_per_atom_in_ranges_from_the_fermi_level": {"−1.5 to 0 eV": 0.54, "−0.3 to 0 eV": 0.54, "0 to 0.3 eV": 0.39, "0 to 1.5 eV": 0.49}, "shares_at_the_fermi_level_percent": {"Mn 3d": 48, "Sn 5p": 22, "Ga 4p": 17, "Ga 4s": 5, "Sn 5s": 3, "the rest": 4}, "states_at_the_fermi_level_per_eV_per_atom_of_its_element": {"Mn 3d": 0.65, "Ga 4s": 0.066, "Ga 4p": 0.23, "Sn 5s": 0.045, "Sn 5p": 0.29}}, "ground_state": {"method": "r²SCAN", "program": "our DFT code", "energy_above_hull_meV_per_atom": 77, "magnetic_order": "antiferromagnetic", "kind_of_order_is_decided_in_this_method": false}, "notes_on_the_results": {"notes": ["Within 1.5 eV of the Fermi level the density of states, per eV and atom and averaged over about 0.1 eV, is highest (1.00) at the upper end of that range. Within 1.5 eV of the Fermi level it is lowest (0.19) at +0.45 eV.", "The remaining notes are on the crystal's structure and ground state.", "The magnetic order is undecided, since the lowest states are too close to rank with confidence."]}, "run_times": {"this_property": ["Our DFT code, r²SCAN single point with density of states (12 atoms, 192 k-points, 1,536-point k-mesh for the density of states, spin-polarised): 28 s on 16 vCPUs (AMD EPYC)."]}}